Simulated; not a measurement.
{"formula": "Ba4IrO6", "space_group": "R-3c", "property": "Raman spectrum", "method": {"name": "harmonic modes at Γ, from force constants by displacements in r²SCAN", "program": "The DFT code, with our own scripts for the modes and their symmetries", "known_error": "In our tests on 11 magnets with a gap, ten of them with a U, half of 62 measured Raman lines were met within 1.2%, and nine in ten within 3.8%."}, "notes": ["Only a few kinds of bond are examined in naming a mode's motion, so it may also stretch others.", "The magnetic order has less symmetry than the atoms, and the modes are averaged over its domains, so any splitting that it causes is left out.", "Scattering by magnons is left out.", "The values leave out spin–orbit coupling.", "The remaining notes are on the crystal's structure and ground state.", "The magnetic orders were compared without spin–orbit coupling, which is strong on Ir, and can change which is lowest.", "r²SCAN can choose the wrong magnetic order, or give one to a crystal that really has none."], "caution": "The crystal's structure or ground state is in some doubt; see the notes after the results.", "values": {"lines_allowed_by_symmetry": 14, "strongest_line_cm-1": null, "strongest_line_percent_of_area": null, "strongest_line_efficiency_1e-9_per_cm_per_sr": null, "total_efficiency_1e-9_per_cm_per_sr": null, "lines": [{"frequency_cm-1": 56, "symmetry": "Eg", "kinetic_energy_and_motion": "Ba 92%"}, {"frequency_cm-1": 81, "symmetry": "A1g", "kinetic_energy_and_motion": "Ba 99%"}, {"frequency_cm-1": 81, "symmetry": "Eg", "kinetic_energy_and_motion": "Ba 99%"}, {"frequency_cm-1": 115, "symmetry": "Eg", "kinetic_energy_and_motion": "Ba 99%"}, {"frequency_cm-1": 136, "symmetry": "Eg", "kinetic_energy_and_motion": "Ba 99%"}, {"frequency_cm-1": 205, "symmetry": "A1g", "kinetic_energy_and_motion": "O 99%; turns IrO₆ groups"}, {"frequency_cm-1": 230, "symmetry": "Eg", "kinetic_energy_and_motion": "O 98%; turns IrO₆ groups"}, {"frequency_cm-1": 259, "symmetry": "Eg", "kinetic_energy_and_motion": "O 96%; turns IrO₆ groups"}, {"frequency_cm-1": 311, "symmetry": "Eg", "kinetic_energy_and_motion": "O 97%; bends IrO₆ groups"}, {"frequency_cm-1": 352, "symmetry": "Eg", "kinetic_energy_and_motion": "O 100%; bends IrO₆ groups"}, {"frequency_cm-1": 416, "symmetry": "Eg", "kinetic_energy_and_motion": "O 100%; stretches Ir–O antisymmetrically"}, {"frequency_cm-1": 417, "symmetry": "A1g", "kinetic_energy_and_motion": "O 100%; bends IrO₆ groups"}, {"frequency_cm-1": 443, "symmetry": "Eg", "kinetic_energy_and_motion": "O 99%; stretches Ir–O antisymmetrically"}, {"frequency_cm-1": 536, "symmetry": "A1g", "kinetic_energy_and_motion": "O 100%; stretches Ir–O symmetrically"}], "optical_modes_by_where_symmetry_allows_them": {"Raman": "4A1g + 10Eg", "infrared": "6A2u + 11Eu", "neither Raman nor infrared": "5A1u + 6A2g"}}, "structure": {"cell": {"a": 10.257, "c": 12.625}, "sites": [["Ba", "6a", 0, 0, 0.25], ["Ba", "18e", 0.3674, 0, 0.25], ["Ir", "6b", 0, 0, 0], ["O", "36f", 0.0219, 0.1764, 0.4065]], "relaxed_in": "r²SCAN", "starting_structure": "a calculated one from the Materials Project"}, "ground_state": {"method": "r²SCAN", "program": "dft", "energy_above_hull_meV_per_atom": 0, "magnetic_order": "antiferromagnetic"}, "notes_on_the_results": {"notes": ["The lines' areas aren't calculated. The DFT code gives a magnet's only in a GGA, and in PBEsol without a U this one has no gap, or almost none.", "A separate calculation of its harmonic spectrum, by frozen waves, found no imaginary mode at its own wavevectors.", "The remaining notes are on the crystal's structure and ground state.", "A distortion to a lower symmetry strains the crystal by up to 0.7% and shifts atoms by up to 0.04 Å, which is averaged out in the structure that is given.", "The ground state's band edges weren't searched for again with spin–orbit coupling, so its gap with that may be too wide.", "Without a U, the gap in r²SCAN of a compound with moments on an open d shell can be several times too narrow."]}, "run_times": {"this_property": ["r²SCAN finite-difference Γ-point phonons with their ground state (44 atoms, 54 k-points, spin-polarised): 3.4 h on 16 vCPUs (AMD EPYC).", "PBEsol single point (44 atoms, 16 k-points, spin-polarised): 11 s on 16 vCPUs (AMD EPYC).", "Together these used 54 vCPU-hours."]}}